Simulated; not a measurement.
{"material": "amorphous Si₉₀La₁₀ oxide", "family": "silicate glasses and oxynitrides", "design": {"base": "Si", "second": "La", "second_percent": 10, "third": null, "third_percent": 0, "fourth": null, "fourth_percent": 0, "nitrogen": 0}, "nominal_atomic_percent": {"La": 3.39, "O": 66.1, "Si": 30.51}, "method": "One cell of this glass, which learned potentials quenched from the melt and DFT then relaxed. One cell's values scatter about the glass's. Springs kept the hot anions from pairing. So fast a quench leaves more disorder than a real glass has, and the composition may really crystallise or unmix. VASP then calculated the cells in r²SCAN+rVV10 at one k-point, without spin. A cell counts as relaxed if no force is over 0.15 eV/Å. A learned potential proposes how the ions follow a strain or a field, and directions in which it slides are pinned. That can leave one cell's modulus a fifth too high. The moduli are Voigt's averages, an upper bound. Neighbours are counted within 1.32 times the cation's usual distance to its three nearest anions, and their means are over the cations. The mean bond length averages each kind of bond's median. The formation energy is from the elements' crystals and molecules, whose runs had their own cutoff and k-meshes, with no correction. The electrons' responses are plain r²SCAN's. The spectrum is of independent electrons on a finer mesh, with the empty bands raised by HSE06's shift. Tauc's line is fitted where α is 30,000 to 200,000 per cm, and no gap is given where it ends well below the cells' lowest transitions. The index is at 633 nm, from ε∞ in a finite field, with that spectrum's dispersion.", "check_against_measurements": {"summary": "Against measurements on dense films and bulk glasses of oxides and oxynitrides, this method's mean error, and its root-mean-square error in a change, were: density 1% low and 5% (45 cases); Young's modulus 18% low and 21% (29 cases); index 1% high and 3% (34 cases); dielectric constant κ 3% low and 37% (76 cases); Tauc gap 13% low and 23% (31 cases, and 1 with no value). Over amorphous materials of all sorts, they were 1% high and 2% for 50 bond lengths, and 1% high and 13% for 53 coordination numbers. No formation energy or thermal conductivity was compared.", "properties": {"density": {"bar": "met", "least_change_taken_as_resolved": "12%"}, "Young's modulus": {"bar": "missed, with an error in a change of 21% (23% among films), against a bar of 11% and 64% for predicting no change", "least_change_taken_as_resolved": "26%"}, "refractive index": {"bar": "missed, with an error in a change of 4.1% among films, against a bar of 3.5% and 19% for predicting no change", "least_change_taken_as_resolved": "7%"}, "dielectric constant κ": {"bar": "missed, with an error in a change of 37% (45% among films), against a bar of 15% and 90% for predicting no change", "least_change_taken_as_resolved": "57%"}, "Tauc gap": {"bar": "missed, with an error in a change of 23%, against a bar of 9% and 39% for predicting no change", "least_change_taken_as_resolved": "26%"}, "mean bond length": {"bar": "missed, with an error in a change of 2.7% among films, against a bar of 2% and 22% for predicting no change", "least_change_taken_as_resolved": "4%"}, "mean coordination number": {"bar": "missed, with an error in a change of 13% (15% among films), against a bar of 10% and 69% for predicting no change", "least_change_taken_as_resolved": "17%"}}}, "atoms_in_the_cell": {"La": 2, "O": 65, "Si": 31}, "density_g_per_cm3": 2.4, "youngs_modulus_gpa": 65.536, "mean_coordination": 4.091, "mean_bond_length_angstrom": 1.689, "formation_energy_ev_per_atom": -2.991, "static_dielectric_constant": 4.339, "refractive_index": 1.479, "tauc_gap_ev": 7.089, "bulk_modulus_gpa": 38.202, "shear_modulus_gpa": 26.99, "electronic_dielectric_constant": 2.165, "hse06_gap_between_levels_at_gamma_ev": 6.095, "failures": [], "structure_from_the_learned_potential": {"cubic_cell_side_angstrom": 11.485, "positions_angstrom": {"La": [[4.032, 7.567, 3.664], [4.28, 3.486, 9.387]], "O": [[2.149, 0.332, 9.342], [3.198, 1.23, 1.081], [0.317, 8.231, 2.505], [6.952, 3.719, 2.253], [5.659, 1.586, 3.171], [2.093, 2.653, 10.703], [2.879, 4.507, 4.244], [5.888, 6.127, 6.785], [9.744, 11.21, 10.658], [3.279, 0.68, 3.963], [6.28, 3.225, 10.187], [3.542, 6.954, 5.762], [4.665, 8.237, 10.774], [1.898, 3.342, 1.968], [6.153, 8.526, 1.851], [10.385, 6.331, 3.884], [11.256, 0.93, 6.499], [2.521, 8.46, 1.131], [6.742, 9.803, 11.143], [1.036, 10.395, 7.493], [6.219, 5.133, 4.299], [8.306, 1.56, 2.902], [1.107, 10.879, 4.902], [0.376, 0.905, 11.333], [1.69, 10.588, 2.458], [7.741, 6.254, 2.18], [6.832, 1.597, 0.815], [4.955, 0.957, 10.673], [8.471, 10.414, 8.611], [7.721, 10.61, 2.001], [1.061, 7.441, 4.858], [3.755, 6.72, 8.377], [1.339, 7.561, 7.612], [3.818, 4.58, 6.887], [4.041, 3.726, 0.3], [6.084, 7.672, 4.608], [5.423, 6.03, 1.867], [5.911, 10.878, 7.871], [10.494, 7.104, 6.408], [0.391, 3.738, 4.246], [5.489, 0.478, 5.576], [3.205, 9.38, 8.371], [10.347, 10.007, 6.18], [9.098, 8.429, 4.535], [10.165, 0.017, 1.81], [4.998, 1.924, 7.924], [6.629, 8.576, 8.805], [0.875, 5.298, 6.369], [8.952, 10.985, 4.26], [3.436, 0.057, 7.058], [6.925, 7.198, 11.195], [1.915, 2.974, 6.187], [1.221, 5.786, 2.747], [10.756, 3.309, 6.796], [9.496, 1.36, 8.42], [3.281, 10.404, 11.155], [8.215, 6.173, 5.553], [5.108, 10.89, 1.418], [0.376, 2.148, 8.873], [2.183, 7.979, 10.138], [4.414, 2.708, 5.154], [3.362, 9.562, 4.195], [7.696, 9.607, 6.361], [7.502, 0.914, 9.946], [0.215, 9.847, 0.457]], "Si": [[0.339, 6.947, 3.469], [2.404, 10.792, 3.924], [1.175, 9.299, 1.647], [2.47, 10.807, 8.093], [2.849, 2.801, 0.733], [6.909, 2.122, 2.318], [1.588, 4.274, 3.251], [6.617, 7.061, 1.299], [8.839, 0.255, 9.426], [4.127, 0.141, 0.338], [6.618, 6.375, 5.342], [0.619, 6.886, 6.343], [8.97, 9.801, 5.36], [4.267, 6.175, 6.91], [6.455, 10.023, 1.247], [8.829, 0.041, 2.745], [0.527, 3.796, 5.887], [7.15, 9.86, 7.876], [5.006, 0.539, 7.146], [6.239, 8.453, 10.371], [10.802, 1.924, 7.669], [10.842, 11.232, 0.35], [3.183, 8.785, 11.144], [6.419, 1.755, 10.753], [1.207, 1.445, 10.06], [2.603, 7.881, 8.564], [3.271, 3.69, 5.625], [6.593, 5.174, 2.734], [0.199, 10.897, 6.214], [9.517, 6.985, 5.107], [4.701, 1.299, 4.429]]}}, "structure_relaxed_by_dft": {"cubic_cell_side_angstrom": 11.483, "positions_angstrom": {"La": [[4.042, 7.577, 3.673], [4.303, 3.526, 9.398]], "O": [[2.159, 0.33, 9.348], [3.2, 1.237, 1.079], [0.316, 8.246, 2.514], [6.935, 3.715, 2.26], [5.66, 1.566, 3.164], [2.099, 2.659, 10.701], [2.876, 4.511, 4.246], [5.89, 6.129, 6.795], [9.759, 11.205, 10.649], [3.269, 0.693, 3.966], [6.292, 3.219, 10.192], [3.542, 6.959, 5.766], [4.661, 8.236, 10.779], [1.894, 3.347, 1.969], [6.154, 8.522, 1.849], [10.384, 6.332, 3.877], [11.264, 0.931, 6.492], [2.526, 8.461, 1.147], [6.747, 9.798, 11.138], [1.037, 10.395, 7.494], [6.189, 5.138, 4.303], [8.31, 1.563, 2.9], [1.1, 10.868, 4.895], [0.395, 0.903, 11.341], [1.679, 10.61, 2.443], [7.732, 6.249, 2.192], [6.83, 1.59, 0.816], [4.959, 0.947, 10.665], [8.465, 10.391, 8.616], [7.723, 10.609, 2.0], [1.062, 7.439, 4.86], [3.755, 6.716, 8.384], [1.342, 7.558, 7.615], [3.817, 4.585, 6.881], [4.046, 3.737, 0.314], [6.102, 7.678, 4.614], [5.411, 6.027, 1.859], [5.913, 10.896, 7.88], [10.492, 7.094, 6.403], [0.388, 3.743, 4.249], [5.486, 0.48, 5.577], [3.208, 9.379, 8.371], [10.343, 10.0, 6.178], [9.09, 8.423, 4.535], [10.168, 0.011, 1.805], [4.979, 1.945, 7.914], [6.604, 8.574, 8.795], [0.889, 5.294, 6.378], [8.956, 10.981, 4.256], [3.434, 0.061, 7.053], [6.916, 7.187, 11.19], [1.921, 2.967, 6.183], [1.228, 5.796, 2.747], [10.758, 3.307, 6.8], [9.495, 1.334, 8.405], [3.27, 10.403, 11.157], [8.214, 6.154, 5.542], [5.106, 10.885, 1.414], [0.374, 2.131, 8.875], [2.181, 7.976, 10.142], [4.425, 2.717, 5.141], [3.345, 9.566, 4.164], [7.686, 9.613, 6.358], [7.507, 0.901, 9.948], [0.219, 9.835, 0.446]], "Si": [[0.341, 6.954, 3.468], [2.392, 10.805, 3.913], [1.176, 9.306, 1.648], [2.472, 10.809, 8.092], [2.849, 2.808, 0.735], [6.907, 2.118, 2.317], [1.585, 4.281, 3.251], [6.615, 7.056, 1.298], [8.84, 0.24, 9.422], [4.124, 0.142, 0.336], [6.617, 6.37, 5.345], [0.621, 6.882, 6.346], [8.963, 9.798, 5.359], [4.267, 6.178, 6.912], [6.457, 10.022, 1.246], [8.834, 0.041, 2.743], [0.53, 3.794, 5.89], [7.138, 9.859, 7.874], [5.003, 0.55, 7.148], [6.234, 8.45, 10.366], [10.8, 1.918, 7.666], [10.852, 11.228, 0.347], [3.179, 8.783, 11.151], [6.423, 1.742, 10.749], [1.219, 1.446, 10.063], [2.603, 7.883, 8.567], [3.277, 3.687, 5.622], [6.576, 5.171, 2.739], [0.197, 10.89, 6.212], [9.512, 6.977, 5.103], [4.701, 1.299, 4.425]]}}, "run_times": ["melt and quench on the learned potential PET-MAD-S 1.6 (with VASP's single points, to correct its pressure), 4 runs (98 to 103 atoms): 4,999 to 6,422 s each on 4 vCPUs (AMD EPYC, Intel Xeon).", "r²SCAN+rVV10 relaxation in VASP, 6 runs (98 to 103 atoms): 301 to 1,398 s each on 16 vCPUs (AMD EPYC, Intel Xeon).", "r²SCAN response to a field in VASP, 4 runs (98 to 100 atoms): 1,085 to 1,617 s each on 16 vCPUs (AMD EPYC, Intel Xeon).", "r²SCAN+rVV10 force constants in VASP, 4 runs (98 to 100 atoms): 487 to 1,025 s each on 16 vCPUs (AMD EPYC, Intel Xeon).", "r²SCAN+rVV10 elastic constants in VASP, 6 runs (98 to 103 atoms): 761 to 1,522 s each on 16 vCPUs (AMD EPYC, Intel Xeon).", "HSE06 levels in VASP, 4 runs (98 to 100 atoms): 157 to 402 s each on 16 vCPUs (AMD EPYC, Intel Xeon).", "r²SCAN optical spectrum in VASP, 4 runs (98 to 100 atoms): 435 to 817 s each on 16 vCPUs (AMD EPYC, Intel Xeon).", "melt and quench on the learned potential PET-MAD-S 1.6, 2 runs (98 to 100 atoms): 2,945 to 3,205 s each on 4 vCPUs (Intel Xeon)."]}